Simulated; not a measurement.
{"formula": "Bi2CoPtO8", "space_group": "Cmmm", "property": "electric field gradients and quadrupole couplings", "method": {"name": "r²SCAN+U (U = 2.3 eV on Co)", "program": "dft", "known_error": "In our tests on 74 crystals, none a known magnet or with a U, 83 quadrupole couplings lay typically 10% from the measured ones, but small ones can be far off, and in four salts with nearly degenerate d orbitals Fe's Mössbauer splittings were mostly 1.6 to 3 times too large."}, "notes": ["The gradients are for atoms at rest. Vzz is the tensor's principal value of largest size. A coupling is the size of eQVzz/h, for the isotope's tabulated quadrupole moment Q (Stone, IAEA, INDC(NDS)-0833, 2021, and for Bi arXiv:2503.19488). A site's number counts its element's sites in the structure's order. The gradients are calculated with harder PAW data than usual, which can change the gradients at elements other than Bi by about a tenth.", "Spin–orbit coupling is left out, which can move the gradients at and beside Bi and Pt. In our tests it moved some heavy elements' by next to nothing, and Bi's in Bi₂Se₃ by over half.", "The gradients are those of the magnetic state, whose order, uneven filling of the orbitals or slight distortion can give a site a gradient or an asymmetry that the structure's symmetry forbids. Where it makes a site's atoms differ, the largest is given. An NQR line leaves out the hyperfine field of that order, which would split it.", "The remaining notes are on the crystal's structure and ground state.", "The ground state's two gaps alone don't show whether spin–orbit coupling has inverted the bands.", "r²SCAN+U can choose the wrong magnetic order, or give one to a crystal that really has none."], "caution": "Some of these results are doubtful; see the notes after them.", "structure": {"cell": {"a": 6.598, "b": 6.66, "c": 6.672}, "sites": [["Bi", "4k", 0, 0, 0.247], ["Co", "2b", 0.5, 0, 0], ["Pt", "2c", 0.5, 0, 0.5], ["O", "4i", 0, 0.2026, 0], ["O", "4j", 0, 0.2022, 0.5], ["O", "8o", 0.3169, 0, 0.2579]], "relaxed_in": "r²SCAN+U (U = 2.3 eV on Co)", "starting_structure": "a calculated one from the Alexandria database"}, "values": {"sites": {"Bi": {"Vzz_1e21_V_per_m2": 21.3, "asymmetry": 0.85, "Vzz_axis": "along b", "isotope": "209Bi", "quadrupole_coupling_size_MHz": 217, "highest_NQR_line_MHz": 34.0}, "Co": {"Vzz_1e21_V_per_m2": -10.4, "asymmetry": 0.49, "isotope": "59Co", "quadrupole_coupling_size_MHz": 105, "highest_NQR_line_MHz": 22.0}, "Pt": {"Vzz_1e21_V_per_m2": null}, "O1": {"Vzz_1e21_V_per_m2": -12.1, "asymmetry": 0.45, "isotope": "17O", "quadrupole_coupling_size_MHz": 7.48, "highest_NQR_line_MHz": 2.17}, "O2": {"Vzz_1e21_V_per_m2": -15.8, "asymmetry": 0.26, "isotope": "17O", "quadrupole_coupling_size_MHz": 9.79, "highest_NQR_line_MHz": 2.9}, "O3": {"Vzz_1e21_V_per_m2": -15.2, "asymmetry": 0.75, "isotope": "17O", "quadrupole_coupling_size_MHz": 9.44, "highest_NQR_line_MHz": 2.6}}}, "ground_state": {"method": "r²SCAN+U", "program": "dft", "energy_above_hull_meV_per_atom": 84, "magnetic_order": "antiferromagnetic"}, "notes_on_the_results": {"notes": ["In 10²¹ V/m², Vzz comes out as −11.4 (asymmetry 0.40) at Pt. That isn't given as a value, since it's what is left of large parts that cancel, on which our codes have disagreed.", "By Löwdin's projections, Bi's p orbital along the axis of Vzz holds 0.54 electrons, and the two across it 0.55 each on average. These counts move charge from anions to cations, so they compare only between sites with like neighbours, and to about 0.03 electron. In our tests an imbalance of under 0.2 electron followed the gradient poorly.", "At Co, O1, O2 and O3, a coarser mesh of k-points may change the gradient by up to a quarter, or by 0.04 × 10²¹ V/m² where it is small.", "Where the asymmetry is near 1, Vzz's sign and axis say little.", "The remaining notes are on the crystal's structure and ground state.", "The crystal's relaxation began in space group P2/m with 12 atoms in the primitive cell, and ended within 0.03 Å of the higher symmetry of space group Cmmm.", "The electrons with a U may settle in several states, and this is the lowest that a search found in this cell.", "The crystal comes out as a metal with its U, which suits insulators: a U favours moments, and an order of charges or orbitals that would open a gap can be missed."]}, "run_times": {"this_property": ["r²SCAN+U single point with electric field gradients (24 atoms, 630 k-points, spin-polarised, 800 eV cutoff): 1.8 min on 32 vCPUs (AMD EPYC).", "r²SCAN+U single point with electric field gradients (24 atoms, 324 k-points, spin-polarised, 800 eV cutoff): 95 s on 16 vCPUs (AMD EPYC).", "r²SCAN+U single point (24 atoms, 324 k-points, spin-polarised): 64 s on 16 vCPUs (AMD EPYC).", "Together these used 1.7 vCPU-hours."]}}